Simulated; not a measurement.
{"formula": "Tl2InCrCl6", "space_group": "R-3", "property": "effective masses", "method": {"name": "r²SCAN+U+rVV10 without spin–orbit coupling or phonons, as the bare bands' conductivity masses, averaged over each edge's carriers at 300 K", "program": "The DFT code and BoltzTraP2 26.3.1", "known_error": "We have no test on magnets, whose masses depend strongly on the functional and the U."}, "notes": ["A carrier's mass is the harmonic mean over directions.", "The distance to the next band is the least at one k-point, among the states within 0.1 eV of the edge.", "The masses are averaged over magnetic domains.", "The moments are held in their order, which a real crystal may have lost at 300 K. Another order, even of nearly the same energy, can halve or double a heavy mass.", "These masses can depend strongly on the U, and with the same U two codes differed by a quarter in one of our tests. Real carriers in such a crystal may hop as small polarons, which are left out.", "The remaining notes are on the crystal's structure and ground state.", "In our tests on five chlorides and bromides, the gap in r²SCAN with a U was up to 1.5 eV too narrow.", "r²SCAN+U+rVV10 can choose the wrong magnetic order, or give one to a crystal that really has none."], "values": {"electron_mass_mₑ": 2.8, "electron_masses_by_direction_mₑ": {"in the ab plane": 2.0, "along c": 23}, "electron_density_of_states_mass_mₑ": 5.6, "effective_density_of_conduction_states_at_300_K_per_cm3": 3.3e+20, "distance_to_the_next_conduction_band_of_its_spin_eV": 0.05, "hole_mass_mₑ": 1.2, "hole_masses_by_direction_mₑ": {"in the ab plane": 1.1, "along c": 1.3}, "hole_density_of_states_mass_mₑ": 2.3, "effective_density_of_valence_states_at_300_K_per_cm3": 8.6e+19, "distance_to_the_next_valence_band_of_its_spin_eV": 0.01}, "structure": {"cell": {"a": 7.703, "c": 15.923}, "sites": [["Tl", "6c", 0, 0, 0.2503], ["In", "3a", 0, 0, 0], ["Cr", "3b", 0, 0, 0.5], ["Cl", "18f", 0.0515, 0.2725, 0.5854]], "relaxed_in": "r²SCAN+U+rVV10 (U = 1 eV on Cr)", "starting_structure": "a calculated one from the Alexandria database"}, "ground_state": {"method": "r²SCAN+U+rVV10", "program": "dft", "energy_above_hull_meV_per_atom": 49, "magnetic_order": "antiferromagnetic"}, "notes_on_the_results": {"notes": ["The magnetic cell is twice as large as the crystal's primitive cell. That folds the bands, so the next band can be the same one, brought from another wavevector."]}, "run_times": {"this_property": ["r²SCAN+U+rVV10 single point with band energies, 5 runs (20 atoms, 108 k-points, spin-polarised): from 63 s (bands at 268 k-points) to 4.3 min (bands at 320 k-points) on 16 vCPUs, summing to 10 min.", "BoltzTraP2, band interpolation and Boltzmann transport (20 atoms, 8 bands, 590 irreducible k-points): 7 s on 4 vCPUs (AMD EPYC).", "Together these used 2.7 vCPU-hours."]}}